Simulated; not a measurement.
{"formula": "Sb2Te3", "space_group": "R-3m", "property": "the thermal expansion, the Grüneisen parameter, and the volume and bulk modulus when warm", "method": {"name": "quasi-harmonic phonons, starting from the crystal as relaxed in r²SCAN+rVV10", "program": "The DFT code; the learned potential PET-OMAD; the learned potential PET-MAD; the learned potential PET-OMat", "settings": {"functional": "r2SCAN", "axes": false}, "run_in": "r²SCAN+rVV10", "by_quantity": ["Grüneisen parameter: r²SCAN+rVV10, quasi-harmonic to first order, at 300 K", "heat capacity: r²SCAN+rVV10, quasi-harmonic to first order, at constant pressure, with the electrons' part, if any, at 300 K", "linear thermal expansion: r²SCAN+rVV10, quasi-harmonic to first order, at 300 K; a mean over directions", "mean linear thermal expansion: r²SCAN+rVV10, quasi-harmonic to first order; a mean over directions"], "in_general": "Phonons at a few wavevectors are calculated with the crystal pulled and pushed, after relaxing it in the chosen functional. Grüneisen's relation gives the expansion, at the volume of 0 K. Further anharmonicity and magnetic disorder are left out. For 50 simple crystals at 300 K, PBEsol and r²SCAN were typically 5–10% off measurement, and one time in ten a quarter off (Adachi, 2009; Corruccini and Gniewek, 1961; others). The DFT code gives the forces and stresses. Our own scripts take the compliance and the phonons by finite differences, and sum over the modes. Learned potentials, on structures that they relaxed, usually guide the choice of wavevectors and swelling.", "caveats": ["Learned potentials only chose its wavevectors and screened its stability.", "Here the full approximation takes each frequency as a straight line in the strain. In our test on seven cubic crystals, a fifth to a third of its rise over the first-order value came from that simplification.", "This first-order formula was chosen here over the full quasi-harmonic one because it matched measured expansions better, and this crystal may have been among those compared."]}, "caution": "Some of these results are doubtful; see the notes after them.", "structure": {"cell": {"a": 4.284, "c": 31}, "sites": [["Sb", "6c", 0, 0, 0.3971], ["Te", "3a", 0, 0, 0], ["Te", "6c", 0, 0, 0.2148]], "relaxed_in": "r²SCAN+rVV10", "starting_structure": "a measured one from the Crystallography Open Database"}, "values": {"mean_linear_thermal_expansion_at_300_K_by_r²SCAN+rVV10_in_10⁻⁶/K": 15.1, "mean_linear_thermal_expansion_from_300_to_1000_K_by_r²SCAN+rVV10_in_10⁻⁶/K": 15.1, "mean_Grüneisen_parameter_at_300_K_by_r²SCAN+rVV10": 1.02, "thermal_pressure_coefficient_at_300_K_by_r²SCAN+rVV10_in_MPa/K": 1.27, "Reuss_bulk_modulus_at_300_K_by_r²SCAN+rVV10_in_GPa": null, "heat_capacity_at_constant_pressure_at_300_K_by_r²SCAN+rVV10_in_J/(K·mol_of_atoms)": 24.9, "volume_at_300_K_with_vibrations_by_r²SCAN+rVV10_in_Å³_per_atom": "33.3 (and 32.84 without them)", "mean_linear_thermal_expansion_at_300_K_in_the_full_quasi-harmonic_approximation_by_r²SCAN+rVV10_in_10⁻⁶/K": 18.4, "share_of_the_positive_part_of_the_expansion_at_300_K_that_modes_with_a_negative_Grüneisen_parameter_cancel_by_r²SCAN+rVV10_in_%": 1}, "notes_on_the_results": {"notes": ["Thermal expansion, quasi-harmonic to first order, in the DFT code with r²SCAN+rVV10. The phonons are frozen waves at the 8 distinct wavevectors of a superlattice 17.1 Å across, in supercells of up to 20 atoms, with the crystal pulled and pushed by up to 0.8%. The modes that bend and part the layers lie in a small part of the zone, so our own scripts interpolate the force constants to a dense mesh, leaving out the long-range field of any polar mode. As a check, a set that samples the zone more coarsely (the 4 distinct wavevectors of a superlattice 8.6 Å across, in supercells of up to 10 atoms) gives a mean coefficient of 14.6 × 10⁻⁶/K and a mean Grüneisen parameter of 1.00.", "At 300 K the mean linear coefficient is 15.1 × 10⁻⁶/K. The mean coefficient is 13.7 at 100 K, 14.9 at 200 K, 15.1 at 400 K, 15.1 at 500 K, 15.1 at 700 K and 15.0 at 1000 K, and averages 15.1 from 300 to 1000 K. By 1300 K its mean length has changed by over 1.7%, beyond which this first-order theory isn't trusted. At face value, and if the crystal stays solid, it gives 15.0 at 1300 K. The modes and the stiffness are kept as at 0 K, so a real crystal's coefficient usually rises further when hot.", "At 300 K the coefficient is the mean Grüneisen parameter, 1.02, times the heat capacity, 1.24 J/(K cm³), over three times the bulk modulus, 28.0 GPa by Reuss's bound, all at the volume that zero-point motion gives at 0 K. The first two multiply to the thermal pressure coefficient, by which the pressure rises at fixed volume: 1.27 MPa/K. The full quasi-harmonic approximation, which lets the crystal soften as it swells, gives 18.4 × 10⁻⁶/K, which is no surer. Here the full approximation takes each frequency as a straight line in the strain. In our test on seven cubic crystals, a fifth to a third of its rise over the first-order value came from that simplification.", "The lowest third of the modes, at 51 cm⁻¹ on average and with 50% of their kinetic energy on Sb, have a Grüneisen parameter of 1.02, and add 5.1 × 10⁻⁶/K to the mean coefficient. For the middle third (86 cm⁻¹, 71% on Te) those are 1.52 and 7.5, and for the highest (125 cm⁻¹, 59% on Te) 0.54 and 2.6. In the coarser set of wavevectors the parameters differ from these by up to 0.40, and the frequencies by up to 5%. The electrons add −0.1 × 10⁻⁶/K to the mean coefficient. Modes with a negative Grüneisen parameter cancel 1% of what the rest adds. In the coarser set that share is 0%.", "Zero-point motion changes the static crystal's volume by +0.26%, and warming to 300 K by a further +1.14%, which makes 33.30 Å³ per atom. The bulk modulus, 28.9 GPa in the static crystal, changes far more steeply with that than a crystal's usually does. So the 24.4 GPa that it comes to when warm isn't counted as a result, and the coefficients, which are divided by it, are less sure. The heat capacity at 300 K is 24.5 J/(K·mol of atoms) at constant volume, and 24.9 at constant pressure.", "The calculated modes' frequencies follow, in cm⁻¹ at the volume of 0 K, with each one's Grüneisen parameter under an even pressure in brackets. At Γ: 2 × 47 (1.49), 2 × 63 (1.59), 69 (1.63), 2 × 102 (0.40), 112 (0.28), 2 × 113 (0.67), 155 (−0.06), 173 (0.23). At q = (0, 0, 3/2): 2 × 16 (6.78), 25 (7.94), 2 × 45 (0.68), 63 (0.44), 2 × 85 (3.73), 2 × 104 (0.62), 2 × 110 (0.45), 117 (0.59), 167 (0.58), 173 (0.36). At q = (0, 1/4, 1/2): 34 (−0.02), 34 (0.49), 44 (0.15), 53 (1.12), 61 (3.18), 68 (1.18), 78 (2.86), 79 (1.80), 97 (0.59), 99 (0.78), 108 (0.81), 112 (0.49), 131 (0.39), 145 (0.38), 154 (0.30). At q = (1/4, 0, 1): 35 (0.63), 37 (1.50), 45 (1.11), 51 (0.94), 65 (1.03), 67 (0.94), 75 (3.01), 76 (2.60), 100 (0.82), 100 (0.92), 108 (0.83), 114 (0.64), 131 (0.35), 144 (0.37), 154 (0.30). At q = (1/2, 0, 1/2): 33 (1.93), 47 (−0.08), 64 (1.23), 65 (1.07), 69 (0.80), 73 (2.92), 76 (0.29), 83 (2.55), 101 (0.45), 102 (1.40), 104 (0.80), 105 (1.05), 109 (0.74), 131 (0.39), 156 (0.27). At q = (0, 1/2, 1): 35 (3.01), 50 (0.73), 60 (0.53), 61 (0.17), 68 (0.36), 80 (2.47), 81 (3.17), 82 (0.96), 95 (0.79), 102 (0.66), 103 (0.56), 107 (1.16), 110 (0.81), 134 (0.57), 156 (0.30). At q = (1/4, 1/4, 0): 42 (1.46), 47 (−0.02), 61 (3.49), 65 (0.54), 70 (1.39), 72 (1.49), 77 (0.80), 79 (2.61), 96 (0.92), 105 (0.72), 107 (0.47), 108 (0.92), 124 (0.65), 129 (0.51), 139 (0.36). At q = (1/4, 1/4, 3/2): 42 (1.82), 48 (1.17), 64 (1.08), 65 (0.55), 68 (0.94), 70 (3.45), 72 (0.53), 84 (2.38), 97 (1.30), 106 (0.75), 106 (0.52), 109 (0.79), 122 (0.50), 133 (0.58), 139 (0.42). Here q is in the reciprocal axes of the conventional cell.", "In DFT the crystal is stable at the wavevectors that were calculated, at the volume that it has at rest, and hasn't been tested elsewhere. The electrons are smeared by 0.25 eV, which can hide an instability that comes from states near the Fermi level. The crystal is stable throughout the zone in the learned potentials PET-OMAD, PET-MAD and PET-OMat, on structures that the potentials relaxed and DFT didn't. Left out are defects, melting and other changes of phase, and any anharmonicity beyond the modes' shift with strain. In our test in r²SCAN+rVV10 on four simple layered crystals, none of them a halide, the mean coefficient was up to 15% off the measured one, and an axis's up to a third."], "on_the_method": {"caveats": ["The crystal is stable throughout the zone in the learned potentials PET-OMAD, PET-MAD and PET-OMat, on structures that the potentials relaxed and DFT didn't. Left out are defects, melting and other changes of phase, and any anharmonicity beyond the modes' shift with strain. In our test in r²SCAN+rVV10 on four simple layered crystals, none of them a halide, the mean coefficient was up to 15% off the measured one, and an axis's up to a third."]}}, "run_times": {"this_calculation": ["The learned potential PET-OMAD, relaxation, and quasi-harmonic phonons in supercells (5-atom unit cell): 33 s on 4 vCPUs (AMD EPYC).", "The learned potential PET-MAD, relaxation, and quasi-harmonic phonons in supercells (5-atom unit cell): 42 s on 4 vCPUs (AMD EPYC).", "The learned potential PET-OMat, relaxation, and quasi-harmonic phonons in supercells (5-atom unit cell): 34 s on 4 vCPUs (AMD EPYC).", "r²SCAN+rVV10 single point, 24 runs (5 atoms): from 29 s (675 k-points) to 93 s (192 k-points) on 4 vCPUs (AMD EPYC), summing to 25 min.", "r²SCAN+rVV10 single point, 90 runs: from 30 s (10 atoms, 96 k-points) to 3.6 min (20 atoms, 48 k-points) on 16 vCPUs, summing to 1.8 h.", "Together these used 30 vCPU-hours."]}}